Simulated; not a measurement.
{"formula": "La2N2Te", "space_group": "C2/c", "property": "band gap under pressure", "method": {"name": "r²SCAN, from cells of slightly less and more volume with the shape and atoms relaxed, at 0 K", "program": "dft", "known_error": "In our tests of r²SCAN on nine mostly stiff crystals without moments, the gap's dE/d ln V was on average 1.0 eV from the measured one and its dE/dP 7 meV per GPa, though a soft crystal's error per GPa can be many times that."}, "notes": ["The slopes leave out spin–orbit coupling, which can change them."], "caution": "Some of these results are doubtful; see the notes after them.", "values": {"gap_slope_with_pressure_meV_per_GPa": -1.9, "gap_slope_with_log_volume_eV": 0.13, "least_direct_gap_slope_with_log_volume_eV": 0.3, "hydrostatic_bulk_modulus_GPa": 70.3}, "structure": {"cell": {"a": 14.882, "b": 4.364, "c": 6.896, "beta": 100.18}, "sites": [["La", "8f", 0.1545, 0.2212, 0.1512], ["N", "8f", 0.2258, 0.3705, 0.5306], ["Te", "4e", 0, 0.7254, 0.25]], "relaxed_in": "r²SCAN", "starting_structure": "a calculated one from the Alexandria database"}, "ground_state": {"method": "r²SCAN", "program": "dft", "energy_above_hull_meV_per_atom": 32, "band_gap_eV": 0.87, "band_gap_with_spin_orbit_eV": 0.87, "magnetic_order": "none"}, "notes_on_the_results": {"notes": ["With 2% less and more volume (steps of 0.02 in ln V), and the shape and atoms relaxed, the pressure changes by +1.48 and −1.33 GPa, which is a bulk modulus of 70.3 GPa. Each 1% of volume changes a by 0.20%, b by 0.50% and c by 0.31%, and the angles too.", "The r²SCAN gap changes by −2 meV when squeezed and by +4 meV when stretched, so dE/d ln V is 0.13 eV and dE/dP is −1.9 meV per GPa.", "The least direct gap changes by −3 meV when squeezed and by +9 meV when stretched, so its dE/d ln V is 0.30 eV and its dE/dP is −4.3 meV per GPa. The two sides differ, so that slope is rough.", "A slope of under 1 eV in the volume is within the method's error, so even its sign is unsure.", "The remaining notes are on the crystal's structure and ground state.", "Without spin–orbit coupling, a narrow gap in r²SCAN of a compound of Sb, Te, Hg or Tl can be too wide as well as too narrow."]}, "run_times": {"this_property": ["r²SCAN relaxation in a fixed cell, 9 runs (10 atoms, 200 k-points): from 10 s (2 steps) to 20 s (5 steps) on 16 vCPUs (AMD EPYC), summing to 2.3 min.", "r²SCAN single point with band energies, 2 runs (10 atoms, 120 k-points, bands at 64 k-points): 9 to 11 s each on 16 vCPUs (AMD EPYC).", "r²SCAN single point with band energies (10 atoms, 120 k-points, bands at 52 k-points): 16 s on 4 vCPUs (AMD EPYC).", "Together these used 43 vCPU-minutes."]}}